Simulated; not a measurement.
{"defect": "a vacancy of O", "passivant": "2 H", "place": "1.1 Å into the amorphous Al₂O₃ from interface 1, SnO(001) under amorphous Al₂O₃", "stack": "amorphous Al₂O₃ on SnO(001)", "series": ["the passivants of one O vacancy (at O179, a vacancy of O) in a stack of amorphous Al₂O₃ on SnO(001), by the passivant"], "model": "The clean cell has 221 atoms and is 10.7 × 10.7 Å in the plane. It repeats 15 Å of SnO and 13 Å of amorphous Al₂O₃, with no vacuum. The periodic stack has 15 Å of SnO(001), at its own lattice, and 13 Å of amorphous Al₂O₃, with two abrupt interfaces and no hydrogen. The glass was melted and quenched between the crystal's faces, with springs to keep the crystal whole, on the learned potential NEP89, and then annealed on the learned potential PET-MAD, while a restraint kept the layers from polarising along the normal. This one was chosen from 8 that r²SCAN+rVV10 relaxed, by their energies, gaps, built-in fields and odd coordinations. r²SCAN+rVV10 aged it by keeping whichever of 350 local disturbances lowered it, and relaxed its atoms and its period. Every Sn keeps its four O neighbours, and the outer ones' lone pairs face the glass. Three of those bond to Al, at 2.65 to 2.96 Å, and no other bond crosses. The disorder of so small a cell leaves a built-in field of about 0.2 V/nm in the SnO, in r²SCAN+rVV10. It is one model of many possible local structures.", "method": "Plane-wave PAW DFT in our DFT code, with waves that fade out about a cutoff of 510 eV and end at 561, the one k-point (¼, ¼, ¼) and 0.01 eV of Gaussian smearing. The meta-GGA r²SCAN and the screened hybrid HSE06 each relaxed all the atoms, at a fixed lattice. In this stack r²SCAN has rVV10 and HSE06 has D3(BJ), and the others have no dispersion. The learned potential PET-MAD, which knows no charge, relaxed 48 starts of the bare defect and 56 with the passivant, and proposed their forms. Rough neutral single points, and then the relaxed states' orbitals, suggested which charges could be stable with the Fermi level between about -1.6 and 2.4 eV on HSE06's scale below. No charge past ±4 was tried, nor past ±2 in a cell that differs from the clean one only by an O atom or an added H. r²SCAN relaxed the likeliest forms, and any that were built by rule, with the charge +2, +1 or 0 when bare and +3, +2, +1 or 0 with the passivant. In each charge that the bare defect or the passivated one held, it also relaxed any new form among the lowest two that another learned potential found from those forms and 32 or more distortions. For the bare and the passivated defect that search had two rounds, whose starts and forms are counted together, repeats included. The second had more and other distortions, and handed up to twice as many forms to r²SCAN. At the last, the search also started from lower forms that another search, or a reaction's path, had reached with the same atoms. In the end each charge's Gaussian was moved across the layers from the defect's centre, by its fitted dipole over that charge and by 4 Å at most. The dipole was fitted again there, and that correction is the one used unless it gave a lower energy. The forms were then ranked again. HSE06 relaxed the lowest of them, and further starts. Each charge's lowest state was then solved again with a free spin and a search for lower electronic states. A charge counts only if it stays at the defect, and its periodic images are removed by this study's own solution of Komsa and Pasquarello's model for layered dielectrics. The single points are only of the charges that HSE06 holds. So small a cell can't show a shallow level. A layer's band edges are calculated apart, in the same functional on a k-mesh, and lined up by the potential at its inner atoms. They are the bulk material's, and lack a thin layer's confinement, though a monolayer's are those of the lone sheet. A crystal's have r²SCAN's shift from spin–orbit coupling, which nothing else has, and a glass's lie in the tails of its bands. No energy has vibrations or temperature.", "known_errors": "Against 10 measured activation energies of H₂'s reaction with dangling bonds and of the H's loss, with zero-point terms, HSE06 was 0.35 eV off on average (16% of their size). That missed our marks, but beat predicting no change between like cases. The others' mean misses were: HISS 0.36 eV (17%), r²SCAN 0.39 eV (18%). At the Si and Ge of a channel, its barriers counted from H₂ in the gas were on average 0.33 eV too low (21%), and its energies to free an H atom 0.48 eV too high (18%). Some of the measured barriers count from H₂ dissolved in the oxide, which could move that first error by 0.1 eV (6%) either way. Those are all in Si, SiGe, SiC or SiO₂, and no other material's, passivant's or step's energy was checked. r²SCAN's anharmonic X–H stretches were on average 2.6% from 12 measured ones, some of them on free surfaces. That failed our check, as it did no better between like cases than predicting no change. Against 10 measured levels of dangling bonds at Si and SiC under SiO₂, HSE06 was 0.58 eV off on average (28% of the gap). That failed our check, as it did no better between like cases than predicting no change. On Si its +1/0 levels were on average 0.31 eV too low (28%), and its 0/−1 levels 0.13 eV too high (12%). On SiC those of a C adatom over a second-layer C, which may not be the measured centre, were 2.01 eV too high (62%). Against 46 measured levels of main-group defects in bulk crystals, placed in the middle of such stacks' channels, HSE06 gave a value for 43, and was 0.13 eV off on average (7% of the gap). That missed our marks, but beat predicting no change between like cases. Against 24 measured levels of transition metals placed likewise, HSE06 was 0.18 eV off on average (13% of the gap). That passed our check. Against 9 measured levels in insulators, which are less surely assigned, HSE06 gave a value for 7, and was 0.54 eV off on average (8% of the insulator's calculated gap), mostly too low. That missed our marks, but beat predicting no change between like cases. Against 36 measured valence offsets at insulators, HSE06 was 0.73 eV off on average (36% of their size), mostly too low. That missed our marks, but beat predicting no change between like cases. HSE06's isotropic hyperfine couplings were a median of 22% from 9 measured ones. That missed our marks, but beat predicting no change between like cases. A 4×4 k-mesh moved r²SCAN's formation energies of seven defects by up to 0.03 eV (about 1%) in a stack on Si that is 12 Å wide, and a Si vacancy's by 0.18 eV (about 5%) in one of 11 Å. The search for forms had one round unless the method says two, and it can miss a lower one, above all in a glass. After one round, a harder search put some charge over 0.1 eV lower in r²SCAN in 18 of 70 random defects, by 0.55 eV on average (19% of those formation energies) and up to 1.3. After two, a third round did so in 8 of 50 others, by 0.47 eV on average (23% of those formation energies) and up to 1.0. A state with fewer than two unpaired electrons had our DFT code's light search for lower electronic states, and its standard one lowered none of 180 such states. In 139 defects, VASP's r²SCAN levels on the same structures differed by 0.02 eV on average (0.8% of the first layer's HSE06 gap). In 73 cases drawn at random, a wider search from another seed found a passivated form over 0.1 eV lower in r²SCAN for 21, by up to 3.44 eV (74% of its binding energy). In 69 cases, VASP's r²SCAN binding energy on the same structures differed by 0.03 eV on average (0.5%).", "notes": ["The lone interstitial: In HSE06's charge +1 it brings the new bond O148–H222.", "Bare: No vacancy was annealed. An ionic glass can close up around an ionised one, so charge +2 may reach lower forms, which would raise its levels. In two bulk cells of amorphous IGZO, anneals gained 0.5 to 0.9 eV, though much of that may have been the glass's own ageing.", "Bare: The defect may have further levels in its own layer's wider gap, since a charge whose orbital lies in the bands of SnO can't be kept on it here.", "Bare: At a level outside the gap of SnO, one of the two charges would in time give its carrier to those bands. It stays at the defect here, since this thin cell's gap is wider or its own atoms hold it.", "With the passivant: The defect may have further levels in its own layer's wider gap, since a charge whose orbital lies in the bands of SnO can't be kept on it here."], "conventions": "Edges, levels and orbitals count from each functional's own valence edge of SnO, where that layer comes nearest to the bare defect, though a lone interstitial inside that layer counts from the edge at its own place. A built-in field makes that edge vary with depth, which moves any energy that changes the charge. A binding energy is what it takes to remove the passivant, and a reaction energy is negative where passivation gives energy off. An energy at an edge or at mid-gap has the Fermi level there in SnO, and each defect in its lowest held charge. Atoms keep their numbers in the clean stack, added ones follow those, and z runs across the layers. Each near atom is at its periodic image nearest the defect, so a bond may cross the cell's edge. An IAO charge is an atom's charge in our DFT code's intrinsic atomic orbitals.", "band_edges_eV": {"HSE06": {"SnO": {"valence": 0.0, "conduction": 0.24}, "amorphous Al₂O₃": {"valence": -2.99, "conduction": 2.45}}, "HISS": {"SnO": {"valence": 0.0, "conduction": 0.4}, "amorphous Al₂O₃": {"valence": -3.59, "conduction": 2.92}}, "TASK": {"SnO": {"valence": 0.0, "conduction": 0.43}, "amorphous Al₂O₃": {"valence": -2.57, "conduction": 3.54}}, "r²SCAN": {"SnO": {"valence": 0.0, "conduction": -0.01}, "amorphous Al₂O₃": {"valence": -2.33, "conduction": 1.97}}, "G₀W₀ from HSE06, in the bulk crystal, on HSE06's scale, with no like correction to the defect's levels": {"known_error": "G₀W₀'s edges aren't shown to be better than the hybrids'. It has no vertex terms or vibrations, its gap of Si is 1.41 eV, or 26% over the 1.12 measured at room temperature, and a start from r²SCAN made seven crystals' gaps 6 to 15% narrower.", "SnO": {"valence": -0.73, "conduction": 0.07}}}, "binding_energy_eV": {"against 2 free H atoms": {"with both in charge 0": {"HSE06": 5.66, "HISS": 5.61, "r²SCAN": 5.96}, "at the valence edge": {"HSE06": 5.69, "HISS": 5.86, "r²SCAN": 5.96}, "at mid-gap": {"HSE06": 5.66, "HISS": 5.61, "r²SCAN": 5.96}, "at the conduction edge": {"HSE06": 5.66, "HISS": 5.61, "r²SCAN": 5.96}}, "against 2 separate atoms of interstitial H, as found at one place 4.9 Å into the amorphous Al₂O₃": {"at the valence edge, where HSE06 gives that the charge +1": {"HSE06": 0.05, "r²SCAN": 0.75}, "at mid-gap, where HSE06 gives that the charge +1": {"HSE06": 0.26, "r²SCAN": 0.75}, "at the conduction edge, where HSE06 gives that the charge +1": {"HSE06": 0.51, "r²SCAN": 0.75}}}, "reaction_energy_at_mid-gap_eV": {"exchanging atoms with H₂ molecules": {"HSE06": -1.13, "HISS": -1.09, "r²SCAN": -1.29}}, "effect on the gap of SnO": {"bare, it is neutral across the gap; with the passivant, it has a deep level in the gap": ["HSE06", "HISS"], "bare, it is neutral across the gap; with the passivant, it is neutral across the gap": ["TASK"]}, "lowest_held_charges_as_the_Fermi_level_rises_through_that_gap": {"bare": {"HSE06": ["0"], "HISS": ["0"], "TASK": ["0"], "r²SCAN": ["0"]}, "passivated": {"HSE06": ["+2", "0"], "HISS": ["+2", "0"], "TASK": ["0"], "r²SCAN": ["0"]}}, "charge_transition_levels_eV": {"bare": {"+1/0": {"HSE06": -0.79, "r²SCAN": -0.77}}}, "agreement_of_the_functionals": {"spread_of_the_binding_energy_at_mid-gap": "0.35 eV, or 6% of HSE06's binding energy", "all_give_the_reaction_with_the_elements_one_sign": true}, "bare_at_mid-gap_in_HSE06": [{"charge": "0", "net_spin_moment_mu_B": 0, "atoms": [{"atom": "Al136", "bonds_angstrom": {"O199": 1.771, "O178": 1.835, "O215": 1.894, "Al131": 2.576}, "bond_angles_degrees": [84.8, 97.4, 97.6, 98.2, 123.9, 144.8], "iao_charge": 0.89, "iao_charge_in_the_clean_stack": 1.35}, {"atom": "Al131", "bonds_angstrom": {"O209": 1.818, "O189": 1.885, "O216": 1.902, "Al136": 2.576}, "bond_angles_degrees": [84.9, 84.9, 102.7, 104.3, 124.1, 131.5], "iao_charge": 0.94, "iao_charge_in_the_clean_stack": 1.35}, {"atom": "Al99", "bonds_angstrom": {"O184": 1.73, "O189": 1.779, "O203": 1.78, "O209": 1.814}, "bond_angles_degrees": [88.2, 89.4, 106.3, 112.2, 128.1, 132.3], "iao_charge": 1.38, "iao_charge_in_the_clean_stack": 1.35}, {"atom": "O151", "bonds_angstrom": {"Al103": 1.722, "Al142": 1.803, "Al110": 1.817}, "bond_angles_degrees": [93.1, 121.4, 132.2], "iao_charge": -0.92, "iao_charge_in_the_clean_stack": -0.9}, {"atom": "Al110", "bonds_angstrom": {"O186": 1.777, "O192": 1.785, "O198": 1.804, "O151": 1.817}, "bond_angles_degrees": [86.5, 91.6, 110.7, 114.2, 120.3, 128.5], "iao_charge": 1.39, "iao_charge_in_the_clean_stack": 1.35}, {"atom": "O152", "bonds_angstrom": {"Al145": 1.765, "Al120": 1.83, "Al122": 1.84}, "bond_angles_degrees": [97.7, 98.0, 149.7], "iao_charge": -0.92, "iao_charge_in_the_clean_stack": -0.87}, {"atom": "O213", "bonds_angstrom": {"Al108": 1.653, "Al104": 1.691}, "bond_angles_degrees": [157.3], "iao_charge": -0.96, "iao_charge_in_the_clean_stack": -0.92}, {"atom": "Al119", "bonds_angstrom": {"O200": 1.723, "O188": 1.788, "O177": 1.804, "O181": 1.812}, "bond_angles_degrees": [89.4, 100.7, 106.3, 111.0, 115.4, 126.9], "iao_charge": 1.35, "iao_charge_in_the_clean_stack": 1.34}], "distances_across_the_defect_angstrom": {"Al136–Al131": 2.58}, "new_bonds_angstrom": {"Al110–O151": 1.82, "Al131–Al136": 2.58}, "broken_bonds_angstrom": {"Al99–O151": 3.38, "Al110–O152": 2.88, "Al110–O213": 3.29, "Al119–O160": 2.59}, "largest_move_of_a_host_atom_angstrom": {"within 5 Å": 0.48, "beyond": 0.97}, "localised_orbitals": [{"eV": -1.54, "spin": "both", "filling": 1.0, "share_on_the_near_atoms": 0.64, "largest_shares": {"Al136": 0.2, "Al131": 0.2, "Sn48": 0.06, "O160": 0.04}}], "included_correction_for_periodic_images_eV": 0.0}], "passivated_in_HSE06": [{"charge": "+2", "net_spin_moment_mu_B": 0, "atoms": [{"atom": "H222", "bonds_angstrom": {"O209": 0.967}, "iao_charge": 0.41}, {"atom": "H223", "bonds_angstrom": {"Al136": 1.653, "Al131": 1.749}, "bond_angles_degrees": [117.5], "iao_charge": -0.23}, {"atom": "Al136", "bonds_angstrom": {"H223": 1.653, "O199": 1.721, "O178": 1.766, "O215": 1.784}, "bond_angles_degrees": [91.1, 103.0, 104.1, 117.7, 118.3, 118.4], "iao_charge": 1.27, "iao_charge_in_the_clean_stack": 1.35}, {"atom": "Al131", "bonds_angstrom": {"O189": 1.739, "H223": 1.749, "O216": 1.819, "O209": 1.906, "O160": 2.06}, "iao_charge": 1.31, "iao_charge_in_the_clean_stack": 1.35}, {"atom": "Al99", "bonds_angstrom": {"O184": 1.761, "O189": 1.766, "O203": 1.801, "O151": 1.803}, "bond_angles_degrees": [84.3, 102.9, 111.8, 116.3, 117.5, 123.8], "iao_charge": 1.38, "iao_charge_in_the_clean_stack": 1.35}, {"atom": "O209", "bonds_angstrom": {"H222": 0.967, "Al131": 1.906, "Al130": 1.917}, "bond_angles_degrees": [107.3, 119.2, 133.4], "iao_charge": -0.79, "iao_charge_in_the_clean_stack": -0.93}, {"atom": "Al119", "bonds_angstrom": {"O200": 1.719, "O177": 1.769, "O181": 1.775, "O188": 1.778}, "bond_angles_degrees": [91.4, 103.3, 103.9, 113.7, 113.9, 128.2], "iao_charge": 1.36, "iao_charge_in_the_clean_stack": 1.34}, {"atom": "O160", "bonds_angstrom": {"Al121": 1.739, "Al112": 1.823, "Al131": 2.06}, "bond_angles_degrees": [88.8, 112.9, 135.6], "iao_charge": -0.91, "iao_charge_in_the_clean_stack": -0.91}], "distances_across_the_defect_angstrom": {"Al136–Al131": 2.91}, "new_bonds_angstrom": {"Al131–O160": 2.06, "Al131–H223": 1.75, "Al136–H223": 1.65, "O209–H222": 0.97}, "broken_bonds_angstrom": {"Al99–O209": 3.07, "Al119–O160": 3.18}, "largest_move_of_a_host_atom_angstrom": {"within 5 Å": 0.86, "beyond": 0.31}, "localised_orbitals": [{"eV": 1.79, "spin": "both", "filling": 0.0, "share_on_the_near_atoms": 0.51, "largest_shares": {"H223": 0.09, "Al131": 0.07, "H222": 0.06, "Al136": 0.04}}], "included_correction_for_periodic_images_eV": 0.34}, {"charge": "0", "net_spin_moment_mu_B": 0, "atoms": [{"atom": "H222", "bonds_angstrom": {"Al131": 1.598}, "iao_charge": -0.26}, {"atom": "H223", "bonds_angstrom": {"Al136": 1.723, "Al131": 1.732}, "bond_angles_degrees": [122.6], "iao_charge": -0.26}, {"atom": "Al136", "bonds_angstrom": {"H223": 1.723, "O178": 1.809, "O199": 1.865, "O189": 1.898, "O160": 1.963, "O215": 2.275}, "iao_charge": 1.22, "iao_charge_in_the_clean_stack": 1.35}, {"atom": "Al131", "bonds_angstrom": {"H222": 1.598, "H223": 1.732, "O209": 1.739, "O216": 1.84}, "bond_angles_degrees": [96.7, 105.5, 107.1, 114.2, 115.5, 116.0], "iao_charge": 1.04, "iao_charge_in_the_clean_stack": 1.35}, {"atom": "Al119", "bonds_angstrom": {"O200": 1.722, "O181": 1.793, "O177": 1.8, "O188": 1.809}, "bond_angles_degrees": [90.1, 105.7, 108.0, 108.8, 110.9, 129.4], "iao_charge": 1.36, "iao_charge_in_the_clean_stack": 1.34}, {"atom": "O160", "bonds_angstrom": {"Al121": 1.762, "Al112": 1.808, "Al136": 1.963}, "bond_angles_degrees": [97.7, 115.4, 126.9], "iao_charge": -0.89, "iao_charge_in_the_clean_stack": -0.91}, {"atom": "O189", "bonds_angstrom": {"Al142": 1.824, "Al99": 1.853, "Al136": 1.898}, "bond_angles_degrees": [95.9, 100.0, 164.0], "iao_charge": -0.92, "iao_charge_in_the_clean_stack": -0.92}], "distances_across_the_defect_angstrom": {"Al136–Al131": 3.03}, "new_bonds_angstrom": {"Al131–H222": 1.6, "Al131–H223": 1.73, "Al136–O160": 1.96, "Al136–O189": 1.9, "Al136–H223": 1.72}, "broken_bonds_angstrom": {"Al119–O160": 2.89, "Al131–O189": 2.67}, "largest_move_of_a_host_atom_angstrom": {"within 5 Å": 0.8, "beyond": 0.33}, "included_correction_for_periodic_images_eV": -0.01, "near_atoms_angstrom": {"H223": [-0.44, -0.6, 0.3], "Al131": [0.5, 0.85], "H222": [1.06, 1.17, -0.59], "Al136": [-1.39, -1.57, 1.37], "O216": [1.9, 0.02, 1.79], "O209": [-0.37, 1.98, 1.71], "O189": [-1.27, -0.15, 2.63], "Sn48": [-1.77, -2.41], "O160": [0.19, -2.34, 2.23], "Sn46": [1.05, -1.96, -2.41], "Al121": [1.65, -1.49, 2.73], "O199": [-1.95, -2.97], "O90": [-0.38, -0.58, -3.5], "O215": [-3.49, -1.05, 0.65], "Al99": [-0.85, 1.43, 3.5], "O87": [-0.48, 2.11, -3.53], "Al145": [3.6, 0.79, 2.0], "O178": [-2.23, -2.42, 2.73], "Sn44": [0.93, 3.47, -2.4], "O67": [2.32, -0.6, -3.63], "Sn45": [3.59, 0.7, -2.38], "Al142": [-2.46, -0.87, 3.82], "O83": [2.21, 2.07, -3.51], "O188": [2.81, -2.83, 2.57], "Al112": [-0.67, -3.24, 3.55], "Al119": [2.07, -4.44, 2.91], "O200": [2.11, 5.28, 1.52], "O177": [0.75, -4.22, 4.12], "O181": [3.36, 5.31, 3.67]}}], "hydrogen's_vibrations_in_r²SCAN": {"charge": "0", "stretches_with_only_that_bond's_atoms_moving_per_cm": [{"bond": "Al131–H222", "length_angstrom": 1.602, "with_H": {"harmonic": 1821, "anharmonic_fundamental": 1762}, "with_D": {"harmonic": 1311, "anharmonic_fundamental": 1280}}], "harmonic_modes_of_its_H_with_all_other_atoms_held_per_cm": [566, 634, 741, 1163, 1624, 1814], "their_zero_point_energy_eV": {"H": 0.405, "D": 0.287}}, "higher_forms_with_the_passivant": {"charge +2": {"HSE06": [{"net_spin_moment_mu_B": 0, "new_bonds_angstrom": {"Al131–H223": 1.69, "Al136–O160": 1.79, "Al136–O189": 1.94, "Al136–H223": 1.8, "O199–H222": 0.97}, "broken_bonds_angstrom": {"Al119–O160": 2.8, "Al124–O199": 3.22, "Al136–O215": 3.04}}, {"net_spin_moment_mu_B": 0, "new_bonds_angstrom": {"Al131–H223": 1.75, "Al136–O160": 1.77, "Al136–H223": 1.66, "O199–H222": 0.97}, "broken_bonds_angstrom": {"Al99–O209": 2.98, "Al119–O160": 2.85, "Al124–O199": 3.26, "Al136–O215": 3.09}}], "r²SCAN": [{"eV_higher": 0.65, "net_spin_moment_mu_B": 0, "new_bonds_angstrom": {"Al131–H223": 1.69, "Al136–O160": 1.8, "Al136–O189": 1.96, "Al136–H223": 1.79, "O199–H222": 0.98}, "broken_bonds_angstrom": {"Al119–O160": 2.82, "Al124–O199": 3.19, "Al136–O215": 2.96}}, {"eV_higher": 0.68, "net_spin_moment_mu_B": 0, "new_bonds_angstrom": {"Al131–H223": 1.75, "Al136–O160": 1.78, "Al136–H223": 1.67, "O199–H222": 0.98}, "broken_bonds_angstrom": {"Al99–O209": 2.98, "Al119–O160": 2.86, "Al124–O199": 3.22, "Al136–O215": 3.0}}, {"eV_higher": 1.35, "net_spin_moment_mu_B": 0, "new_bonds_angstrom": {"O160–H222": 0.97, "O209–H223": 0.98}, "broken_bonds_angstrom": {"Al99–O209": 3.12, "Al119–O160": 2.69, "Al127–O149": 2.4}}, {"eV_higher": 1.81, "net_spin_moment_mu_B": 0, "new_bonds_angstrom": {"Al112–O174": 1.9, "Al131–H223": 1.68, "Al134–O196": 1.97, "Al136–O160": 1.95, "Al136–H223": 1.76, "O216–H222": 0.97}, "broken_bonds_angstrom": {"Al99–O209": 2.91, "Al110–O213": 3.07, "Al112–O149": 2.58, "Al119–O160": 3.01, "Al145–O216": 3.0}}, {"eV_higher": 2.08, "net_spin_moment_mu_B": 0, "new_bonds_angstrom": {"Al110–O151": 1.84, "Al131–Al136": 2.51, "Al131–O196": 1.89, "O199–H223": 0.97, "O216–H222": 0.97}, "broken_bonds_angstrom": {"Al99–O151": 3.71, "Al110–O152": 2.36, "Al110–O213": 3.19, "Al119–O160": 2.96, "Al124–O199": 3.37, "Al127–O149": 2.45, "Al131–O216": 3.96}}, {"eV_higher": 2.16, "net_spin_moment_mu_B": 0, "new_bonds_angstrom": {"Al110–O151": 1.82, "Al131–Al136": 2.61, "O160–H222": 0.97, "O209–H223": 0.98}, "broken_bonds_angstrom": {"Al99–O151": 3.28, "Al110–O152": 2.97, "Al110–O213": 3.32, "Al119–O160": 2.76, "Al127–O149": 2.53}}, {"eV_higher": 2.39, "net_spin_moment_mu_B": 0, "new_bonds_angstrom": {"Al110–O151": 1.81, "Al121–O152": 1.8, "Al131–Al136": 2.48, "Al131–O160": 1.82, "O209–H222": 0.97, "O216–H223": 0.98}, "broken_bonds_angstrom": {"Al99–O151": 3.32, "Al110–O152": 3.85, "Al110–O213": 3.07, "Al119–O160": 3.08, "Al121–O216": 2.79, "Al122–O152": 2.41, "Al131–O209": 2.8}}, {"eV_higher": 2.67, "net_spin_moment_mu_B": 0, "new_bonds_angstrom": {"Al110–O151": 1.82, "Al131–Al136": 2.58, "O189–H223": 0.98, "O199–H222": 0.97}, "broken_bonds_angstrom": {"Al99–O151": 3.71, "Al110–O152": 2.83, "Al110–O213": 3.25, "Al119–O160": 2.84, "Al124–O199": 3.19, "Al125–O163": 2.35}}]}, "charge 0": {"r²SCAN": [{"eV_higher": 0.35, "net_spin_moment_mu_B": 0, "new_bonds_angstrom": {"Al131–H222": 1.63, "Al136–H223": 1.59}}, {"eV_higher": 0.4, "net_spin_moment_mu_B": 0, "new_bonds_angstrom": {"Al131–O156": 1.9, "Al131–H222": 1.58, "Al136–O160": 2.0, "Al136–O189": 1.95, "Al136–H223": 1.61, "Al139–O213": 2.23}, "broken_bonds_angstrom": {"Al110–O213": 3.17, "Al119–O160": 2.94, "Al131–O189": 3.49}}]}}, "charges_tried_and_not_held_with_the_passivant": {"HSE06": {"+1": "an electron lay in the stack's own empty states, wholly or in part"}, "r²SCAN": {"+3": "a hole lay in the stack's own filled states, wholly or in part", "+1": "an electron lay in the stack's own empty states, wholly or in part"}}, "run_times": ["r²SCAN relaxation in our DFT code (221 atoms): 80 s on 16 vCPUs (AMD EPYC).", "search of the defect's forms with the learned potential PET-MAD, 6 runs (220 to 222 atoms): 183 to 457 s each on 16 vCPUs (AMD EPYC, Intel Xeon).", "r²SCAN single point with a search for lower states in our DFT code (221 atoms): 106 s on 16 vCPUs (AMD EPYC).", "r²SCAN rough single points on the proposed forms in our DFT code, 17 runs (220 to 222 atoms): 73 to 310 s each on 16 vCPUs (AMD EPYC, AMD EPYC 9755, Intel Xeon, Intel Xeon 6975P-C).", "r²SCAN relaxation in our DFT code, 70 runs (220 to 222 atoms): 9 to 37 s each on one H100.", "relaxations with a learned potential, and not DFT, 14 runs (220 to 222 atoms): 4 to 16 s each on one shared H100.", "r²SCAN single point with a search for lower states in our DFT code, 9 runs (220 to 222 atoms): 12 to 16 s each on one H100.", "HSE06 relaxation in our DFT code (221 atoms): 338 s on 16 vCPUs (AMD EPYC).", "HSE06 single point with a search for lower states in our DFT code (221 atoms): 36 s on one H200.", "HSE06 relaxation in our DFT code, 13 runs (220 to 222 atoms): 17 to 46 s each on one H100.", "HSE06 single point with a search for lower states in our DFT code, 8 runs (220 to 222 atoms): 35 to 38 s each on one H100.", "HISS single point with a search for lower states in our DFT code, 4 runs (220 to 222 atoms): 49 to 102 s each on one H100.", "HISS single point with a search for lower states in our DFT code (221 atoms): 60 s on one H200.", "TASK single point with a search for lower states in our DFT code, 4 runs (220 to 222 atoms): 11 to 14 s each on one H100.", "TASK single point with a search for lower states in our DFT code (221 atoms): 124 s on 16 vCPUs (AMD EPYC).", "single point with HSE06+D3(BJ) in our DFT code (4 atoms): 22 s on 16 vCPUs (Intel Xeon).", "r²SCAN displacements of hydrogen in our DFT code (222 atoms): 1,205 s on 16 vCPUs (Intel Xeon 6975P-C)."]}